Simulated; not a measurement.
{"formula": "Hf2TaPd", "space_group": "P4/mmm", "property": "orbital make-up of the electronic states", "method": {"name": "r²SCAN, with Löwdin's projections of the states", "program": "our DFT code", "known_error": "In our tests on 61 crystals, our DFT code and VASP agreed within 0.05 eV on a centre and 1 point on a share nine times in ten, but another choice of orbitals often changes a share by 10 to 60% of itself, and typically moves a centre by 0.1 eV, or by 0.3 for an early metal's d and 0.7 for a metal's p."}, "notes": ["Our DFT code projects the states on free atoms' orbitals, made orthogonal by Löwdin's method, and our own script averages over energy, so counts and shares are approximate.", "A shell's centre is the mean energy of the middle 80% of its filled states, over all its element's atoms, and its marks are the means around their 10% and 90% points. Its count includes its share of the bonds, so a formally empty shell has one too.", "Energies are from the Fermi level, and states are counted down to −12 eV, or −17 for Hf 5d and Ta 5d. A shell may have gaps between its marks, so its centre is a mean and needn't be a level. Weight in a distant band can pull a mark far out, and the centre too.", "Densities of states are of both spins, and are converged to about 5%, except beside narrow peaks and in dips. Those at the Fermi level are averaged over about 0.1 eV, so beside a steep edge they take in its tail.", "The rest of the states lies in shells that aren't named, such as most elements' outer s, or in no orbital, as between the atoms. Most metals' empty p shells aren't projected on, so their neighbours' counts and shares take in part of that weight.", "These states are calculated without spin–orbit coupling, which would split Hf 5d and Ta 5d."], "values": {"filled_shells": {"Hf 5d": {"electrons_per_atom": 3.0, "centre_eV": -2.13, "lower_mark_eV": -4.6, "upper_mark_eV": -0.4}, "Ta 5d": {"electrons_per_atom": 4.0, "centre_eV": -1.75, "lower_mark_eV": -3.7, "upper_mark_eV": -0.5}, "Pd 4d": {"electrons_per_atom": 9.2, "centre_eV": -3.97, "lower_mark_eV": -4.9, "upper_mark_eV": -2.4}}, "states_at_the_fermi_level_per_eV_per_atom": 0.67, "mean_states_per_eV_per_atom_in_ranges_from_the_fermi_level": {"−1.5 to 0 eV": 0.9, "−0.3 to 0 eV": 0.7, "0 to 0.3 eV": 0.74, "0 to 1.5 eV": 0.87}, "shares_at_the_fermi_level_percent": {"Hf 5d": 45, "Ta 5d": 29, "Pd 4d": 6, "the rest": 20}, "states_at_the_fermi_level_per_eV_per_atom_of_its_element": {"Hf 5d": 0.6, "Ta 5d": 0.78, "Pd 4d": 0.17}}, "structure": {"cell": {"a": 3.248, "c": 7.177}, "sites": [["Hf", "2g", 0, 0, 0.2574], ["Ta", "1c", 0.5, 0.5, 0], ["Pd", "1d", 0.5, 0.5, 0.5]], "relaxed_in": "r²SCAN", "starting_structure": "a calculated one from the Alexandria database"}, "ground_state": {"method": "r²SCAN", "program": "our DFT code", "energy_above_hull_meV_per_atom": 56, "magnetic_order": "none"}, "notes_on_the_results": {"notes": ["Within 1.5 eV of the Fermi level the density of states, per eV and atom and averaged over about 0.1 eV, is highest (1.55) at +0.85 eV. It stays above half of that from +0.63 to +1.23 eV. Within 1.5 eV of the Fermi level it is lowest (0.43) at the upper end of that range."]}, "run_times": {"this_property": ["Our DFT code, r²SCAN single point with density of states (4 atoms, 605 k-points, 3,600-point k-mesh for the density of states): 22 s on 4 vCPUs (AMD EPYC)."]}}